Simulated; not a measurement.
{"formula": "La6Si2Bi", "space_group": "Immm", "property": "magnetic ground state among collinear orders", "method": {"name": "r²SCAN", "program": "dft", "known_error": "On metals with no moment on V to Ni or in an f shell in our tests, it told rightly whether a magnet has a net moment or is an antiferromagnet in 4 of 7, gave moments to 7 of 18 that have no magnetic order, and made weak magnets' moments several times too large. Its competing phases and elements may have used any of our builds. Put on one zero, their energies agreed within 0.13 meV per atom in nine of ten, but about one magnetic run in fifty ended in another state."}, "notes": ["The moments are spins alone, and a site's is that within a sphere whose radius is about 0.4 of its atom's shortest bond.", "A label such as La1 counts that element's sites, in the structure's order.", "The values with spin–orbit coupling rest on a further run, with no atom moved and the spins started along c. All the others leave it out.", "The polarisation is averaged over about 0.1 eV."], "caution": "Some of these results are doubtful; see the notes after them.", "values": {"magnetic_order": "ferromagnetic", "kind_of_order_is_decided_in_this_method": false, "net_moment_μB_per_formula_unit": 2.56, "magnetisation_T": 0.11, "site_moments_μB": {"La1": 0.22, "La2": 0.13, "La3": 0.21, "Bi1": -0.08}, "spin_polarisation_at_fermi_level_percent": 27, "with_spin_orbit": {"sizes_of_spin_moments_μB": {"La": 0.18}, "net_spin_moment_μB_per_formula_unit": 2.46}, "without_it_on_the_same_k_points": {"sizes_of_spin_moments_μB": {"La": 0.18}, "net_spin_moment_μB_per_formula_unit": 2.45}, "list_of_orders": [{"order": "parallel spins", "energy_meV_per_magnetic_atom": 0}, {"order": "spins opposed in half of the La1–La3 pairs at 3.84 Å, none of the La3–La3 pairs at 3.99 Å, half of the La1–La1 pairs at 5.02 Å and all at 5.30 Å", "energy_meV_per_magnetic_atom": 3.2}, {"order": "spins opposed in all of the La1–La3 pairs at 3.84 Å, none of the La3–La3 pairs at 3.99 Å, all of the La1–La1 pairs at 5.02 Å and none at 5.30 Å", "energy_meV_per_magnetic_atom": 4.3}]}, "structure": {"cell": {"a": 9.891, "b": 10.285, "c": 11.105}, "sites": [["La", "8l", 0, 0.2888, 0.2387], ["La", "8m", 0.2071, 0, 0.1834], ["La", "8n", 0.2799, 0.3059, 0], ["Si", "4g", 0, 0.1177, 0], ["Si", "4i", 0, 0, 0.3909], ["Bi", "2b", 0, 0.5, 0.5], ["Bi", "2d", 0.5, 0, 0.5]], "relaxed_in": "r²SCAN", "starting_structure": "a calculated one from the Alexandria database"}, "ground_state": {"method": "r²SCAN", "program": "dft", "energy_above_hull_meV_per_atom": 47}, "notes_on_the_results": {"notes": ["By their coarse meshes of k-points, the list's energies can be several meV off.", "The magnetic order is undecided, since the lowest states are too close to rank with confidence. One of them has opposed spins and no net moment, and the values are for another. DFT often gives a metal weak moments that the real one lacks, so this one's may not be real.", "This is the lowest state found from 25 collinear starts. The list's distances and energies, per La, are from rougher runs with fewer k-points, on the structure relaxed from parallel spins. With the two compared states relaxed and with the full k-points, the best other state lies 1.3 meV per La higher. The list leaves out further states, from +8.1 up."]}}